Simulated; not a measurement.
{"formula": "CaTiPt", "space_group": "P4/nmm", "property": "orbital make-up of the electronic states", "method": {"name": "r²SCAN, with Löwdin's projections of the states", "program": "our DFT code", "known_error": "In our tests on 61 crystals, our DFT code and VASP agreed within 0.05 eV on a centre and 1 point on a share nine times in ten, but another choice of orbitals often changes a share by 10 to 60% of itself, and typically moves a centre by 0.1 eV, or by 0.3 for an early metal's d and 0.7 for a metal's p."}, "notes": ["Our DFT code projects the states on free atoms' orbitals, made orthogonal by Löwdin's method, and our own script averages over energy, so counts and shares are approximate.", "A shell's centre is the mean energy of the middle 80% of its filled states, over all its element's atoms, and its marks are the means around their 10% and 90% points. Its count includes its share of the bonds, so a formally empty shell has one too.", "Energies are from the Fermi level, and states are counted down to −12 eV, or −17 for Ti 3d. A shell may have gaps between its marks, so its centre is a mean and needn't be a level. Weight in a distant band can pull a mark far out, and the centre too.", "Densities of states are of both spins, and are converged to about 5%, except beside narrow peaks and in dips. Those at the Fermi level are averaged over about 0.1 eV, so beside a steep edge they take in its tail.", "The rest of the states lies in shells that aren't named, such as most elements' outer s, or in no orbital, as between the atoms. Most metals' empty p shells aren't projected on, so their neighbours' counts and shares take in part of that weight.", "The empty d shell of Ca is projected on for the shares, and not for the counts.", "The d shell of Ca is wide enough to take in part of the neighbours' states, so its weight at the Fermi level can be too high.", "These states are calculated without spin–orbit coupling, which would split Pt 5d."], "structure": {"origin_choice": 2, "cell": {"a": 4.426, "c": 6.943}, "sites": [["Ca", "2c", 0.25, 0.25, 0.361], ["Ti", "2a", 0.75, 0.25, 0], ["Pt", "2c", 0.25, 0.25, 0.8183]], "relaxed_in": "r²SCAN", "starting_structure": "a calculated one from the Alexandria database"}, "values": {"filled_shells": {"Ti 3d": {"electrons_per_atom": 3.0, "centre_eV": -2.06, "lower_mark_eV": -4.5, "upper_mark_eV": -0.2}, "Pt 5d": {"electrons_per_atom": 9.0, "centre_eV": -4.01, "lower_mark_eV": -4.6, "upper_mark_eV": -3.3}}, "states_at_the_fermi_level_per_eV_per_atom": 0.81, "mean_states_per_eV_per_atom_in_ranges_from_the_fermi_level": {"−1.5 to 0 eV": 0.67, "−0.3 to 0 eV": 1.18, "0 to 0.3 eV": 0.73, "0 to 1.5 eV": 0.98}, "shares_at_the_fermi_level_percent": {"Ti 3d": 47, "Ca 3d": 20, "Pt 5d": 5, "the rest": 28}, "states_at_the_fermi_level_per_eV_per_atom_of_its_element": {"Ca 3d": 0.48, "Ti 3d": 1.15, "Pt 5d": 0.13}}, "ground_state": {"method": "r²SCAN", "program": "our DFT code", "energy_above_hull_meV_per_atom": 27, "magnetic_order": "none"}, "notes_on_the_results": {"notes": ["Within 1.5 eV of the Fermi level the density of states, per eV and atom and averaged over about 0.1 eV, is highest (2.50) at +1.15 eV. Within 1.5 eV of the Fermi level it is lowest (0.25) at −1.05 eV."]}, "run_times": {"this_property": ["Our DFT code, r²SCAN single point with density of states, 2 runs (6 atoms, 320 k-points, 2,250-point k-mesh for the density of states): 80 to 82 s each on 4 vCPUs (Intel Xeon).", "Of these, the runs added for the analysis of the shells (methods run: r²SCAN) used 5.3 vCPU-minutes.", "Of these, the runs added for the analysis of the Fermi level (methods run: r²SCAN) used 5.5 vCPU-minutes.", "A calculation may also rest on runs that weren't added for it."]}}